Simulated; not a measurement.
{"material": "Ti₃SiC₂ on 6H-SiC(0001)", "family": "contacts to silicon carbide", "design": {"semiconductor": "6H-SiC", "face": "(0001)", "contact": "Ti3SiC2"}, "name": "Ti₃SiC₂ on 6H-SiC(0001)", "semiconductor": "6H-SiC", "semiconductor_face": "(0001)", "contact": "Ti3SiC2", "contact_structure": "MAX phase", "contact_space_group": "P6_3/mmc", "spin": "none, so any magnetic order is left out", "terminating_element": null, "segregated_element": null, "method": "Periodic cells of alternating semiconductor and contact, each with two interfaces and its own orientation of the contact, which takes the strain. The learned potential PET-MAD chose each cell's endings and arrangement. Our DFT code then relaxed all but the semiconductor's middle in r²SCAN (PAW, 480 eV). A barrier joins r²SCAN's Fermi level to the bulk's HSE06 band edges through the electrostatic potential in that middle, with spin–orbit coupling in the valence edge. It is the named face's, and the interface energy is the mean of that face's and the opposite one's. The interface energy is against the bulk semiconductor and the strained contact, whose strain energy is the learned potential's, at the chemical potentials given, which are in the middle of any range that is left free, and against the pure element for any added atoms. That with no reservoir has each cell at the potentials that favour it least, of those that the two crystals allow. A relaxation has settled once its forces are under 0.12 eV/Å and the next step promises under 0.03 eV, or once they are under 0.35 eV/Å and two steps have gained under 0.03 eV.", "check_against_measurements": {"summary": "This method failed its comparison with measurements on such contacts. Against 8 published barriers of cleanly laid or reacted contacts on bare 6H-SiC, it was 0.39 eV off (root mean square), and 0.18 eV too high on average. Seven more, on oxygen-covered 3C-SiC, were 0.71 eV too low. Over all 15, the difference between two contacts was 0.51 eV off, which is worse than the 0.41 eV of predicting none, and had the right sign in only 12 of 23 pairs that differ by 0.2 eV or more. Most compounds, and interface energies, are unchecked. The calculated gaps are 0.11 to 0.14 eV under the measured ones in Hara's thesis (Kyoto University). So these values are this method's, and aren't known to be a real contact's.", "properties": {}}, "notes": ["with one cell, the barrier is that of the arrangement found, and another search could give a different one", "on this polar face the barrier is rough, as the potential's slope in the semiconductor's middle is followed in a straight line to the face", "every interface is clean and at 0 K; the search lets the outer 3 to 4 Å of each crystal mix, which for a reactive metal can take up most or all of the contact, as that may be only 11 Å thick", "the search is short and can miss the lowest arrangement, and the barriers have no image lowering or band bending", "the k-mesh is shifted to leave out the zone's centre, so states at a band's very edge aren't sampled; a negative barrier means that the Fermi level lies in the band, and its size is rough", "VASP supplied the band edges' small steps from the k-mesh to the true extrema, and the spin–orbit shift", "the search could add or remove outer atoms, so the element that meets the contact needn't be the one that usually ends this face"], "electron_barrier_eV": 0.93, "hole_barrier_eV": 1.98, "hse06_band_gap_eV": 2.91, "interface_energy_J_per_m2": 0.59, "interface_energy_with_no_reservoir_J_per_m2": 0.93, "values_are": "means over the cells", "cells_without_a_result": 0, "barrier_standard_error_eV": 0.27, "barrier_standard_error_is": "from the 0.27 eV by which such a contact's cells usually scatter", "chemical_potentials_against_the_elements_eV": {"Si": -0.36, "C": -0.36, "Ti": -1.59}, "cells": [{"contact_face": "(0001)", "contact_strains_percent": [0.3, 0.3], "area_angstrom2": 24.6, "formula": "C45Si33Ti27", "electron_barrier_eV": 0.93, "hole_barrier_eV": 1.98, "interface_energy_J_per_m2": 0.59, "rough_electron_barrier_at_the_opposite_face_eV": 0.15, "k_mesh": [6, 6, 1], "largest_force_eV_per_angstrom": 0.05, "relaxation_settled": true, "thickest_mixed_layer_angstrom": 0.0, "contact_atoms": 51, "contact_atoms_over_3.6_angstrom_from_the_semiconductors": 42, "structure_from_the_learned_potential": {"lattice_angstrom": [[0.0, 5.329, 0.0], [-4.615, -2.664, 0.0], [-1.538, 0.884, 46.921]], "species": ["Ti", "Ti", "Ti", "C", "C", "C", "Ti", "Ti", "Ti", "C", "C", "C", "Si", "Si", "Si", "C", "C", "C", "Si", "Si", "Si", "C", "C", "C", "Si", "Si", "Si", "C", "C", "C", "Si", "Si", "Si", "C", "C", "C", "Si", "Si", "Si", "C", "C", "C", "Si", "Si", "Si", "C", "C", "C", "Si", "Si", "Si", "C", "C", "C", "Si", "Si", "Si", "C", "C", "C", "Si", "Si", "Si", "Ti", "Ti", "Ti", "C", "C", "C", "Ti", "Ti", "Ti", "C", "C", "C", "Ti", "Ti", "Ti", "Si", "Si", "Si", "Ti", "Ti", "Ti", "C", "C", "C", "Ti", "Ti", "Ti", "C", "C", "C", "Ti", "Ti", "Ti", "Si", "Si", "Si", "Ti", "Ti", "Ti", "C", "C", "C"], "cartesian_positions_angstrom": [[0.0, 3.552, -14.439], [-1.538, 0.887, -14.439], [-3.076, -1.777, -14.439], [-1.538, 4.438, -13.155], [-3.076, 1.773, -13.155], [0.001, 1.773, -13.155], [0.0, -0.001, -12.055], [-1.538, 2.663, -12.055], [-3.076, -0.001, -12.055], [-3.077, 3.551, -10.412], [-1.539, 0.887, -10.412], [-4.615, 0.887, -10.412], [-1.539, 4.44, -9.736], [-3.077, 1.775, -9.736], [-4.615, -0.889, -9.736], [-1.539, -0.889, -7.868], [-4.616, -0.889, -7.868], [-3.077, 1.776, -7.868], [-3.077, -0.001, -7.227], [-1.539, 2.664, -7.227], [-0.0, -0.001, -7.227], [-3.077, 0.001, -5.346], [-0.002, -0.0, -5.346], [-1.539, 2.664, -5.346], [0.0, 1.776, -4.713], [-1.539, 4.44, -4.713], [-3.078, 1.777, -4.713], [0.0, 1.776, -2.831], [-1.538, 4.441, -2.831], [-3.077, 1.776, -2.831], [-1.538, 0.888, -2.204], [-3.077, -1.776, -2.204], [0.0, 3.553, -2.204], [-1.538, 0.888, -0.317], [-3.077, -1.776, -0.317], [0.0, 3.553, -0.317], [-3.077, 0.0, 0.314], [0.0, 0.0, 0.314], [-1.538, 2.664, 0.314], [-3.077, 0.0, 2.206], [0.0, 0.0, 2.206], [-1.538, 2.664, 2.206], [-1.538, 0.888, 2.831], [-3.077, -1.776, 2.831], [0.0, 3.553, 2.831], [-1.538, 0.888, 4.727], [-3.077, -1.776, 4.726], [-0.0, 3.554, 4.726], [-0.0, 1.777, 5.343], [-1.539, 4.441, 5.343], [-3.076, 1.777, 5.342], [-4.615, -0.887, 7.245], [-1.538, 4.443, 7.246], [-3.077, 1.778, 7.245], [-4.615, 2.666, 7.86], [-3.076, 0.002, 7.86], [-1.539, 2.666, 7.859], [-0.003, 5.329, 9.772], [-1.541, 2.665, 9.772], [-3.079, 0.0, 9.772], [-3.079, 1.776, 10.374], [-1.54, 4.44, 10.374], [-0.002, 1.776, 10.374], [-4.614, 2.666, 12.369], [-1.538, 2.666, 12.369], [-3.076, 0.001, 12.369], [-1.537, 0.887, 13.51], [-4.614, 0.887, 13.51], [-3.075, 3.551, 13.51], [-4.614, -0.888, 14.772], [-3.076, 1.777, 14.772], [-1.537, 4.441, 14.772], [-1.536, 2.662, 16.08], [-3.075, -0.002, 16.08], [-4.613, 2.662, 16.08], [-4.612, 0.888, 17.178], [-1.536, 0.888, 17.178], [-3.074, 3.552, 17.178], [-1.539, 4.438, 19.208], [-3.077, 1.774, 19.208], [-4.615, -0.891, 19.208], [-4.617, 0.886, 21.233], [-1.54, 0.886, 21.233], [-3.078, 3.551, 21.233], [-1.54, 2.66, 22.339], [-3.078, -0.004, 22.339], [-4.617, 2.66, 22.339], [-1.54, 4.437, 23.627], [-3.079, 1.772, 23.627], [-4.617, -0.892, 23.627], [-4.617, 0.883, 24.918], [-1.541, 0.883, 24.918], [-3.079, 3.548, 24.918], [-1.541, 2.661, 26.022], [-3.08, -0.004, 26.022], [-4.618, 2.661, 26.022], [-1.542, 4.434, 28.052], [-3.08, 1.769, 28.052], [-4.619, -0.895, 28.052], [-1.538, 2.66, 30.083], [-3.077, -0.004, 30.083], [-4.615, 2.66, 30.083], [-4.615, 0.881, 31.177], [-1.538, 0.881, 31.177], [-3.076, 3.546, 31.177]]}, "structure_relaxed_in_r2scan": {"lattice_angstrom": [[0.0, 5.329, 0.0], [-4.615, -2.664, 0.0], [-1.545, 0.887, 46.901]], "species": ["Ti", "Ti", "Ti", "C", "C", "C", "Ti", "Ti", "Ti", "C", "C", "C", "Si", "Si", "Si", "C", "C", "C", "Si", "Si", "Si", "C", "C", "C", "Si", "Si", "Si", "C", "C", "C", "Si", "Si", "Si", "C", "C", "C", "Si", "Si", "Si", "C", "C", "C", "Si", "Si", "Si", "C", "C", "C", "Si", "Si", "Si", "C", "C", "C", "Si", "Si", "Si", "C", "C", "C", "Si", "Si", "Si", "Ti", "Ti", "Ti", "C", "C", "C", "Ti", "Ti", "Ti", "C", "C", "C", "Ti", "Ti", "Ti", "Si", "Si", "Si", "Ti", "Ti", "Ti", "C", "C", "C", "Ti", "Ti", "Ti", "C", "C", "C", "Ti", "Ti", "Ti", "Si", "Si", "Si", "Ti", "Ti", "Ti", "C", "C", "C"], "cartesian_positions_angstrom": [[0.003, 3.553, -14.434], [-1.535, 0.888, -14.434], [-3.073, -1.776, -14.434], [-1.538, 4.443, -13.169], [-3.076, 1.778, -13.169], [0.001, 1.778, -13.169], [0.001, 0.002, -12.086], [-1.538, 2.666, -12.086], [-3.076, 0.002, -12.086], [-3.076, 3.554, -10.407], [-1.537, 0.89, -10.407], [-4.614, 0.89, -10.407], [-1.537, 4.442, -9.756], [-3.076, 1.778, -9.756], [-4.614, -0.887, -9.756], [-1.538, -0.887, -7.869], [-4.615, -0.887, -7.869], [-3.076, 1.777, -7.869], [-3.076, 0.001, -7.236], [-1.538, 2.666, -7.236], [0.001, 0.001, -7.236], [-3.076, 0.0, -5.345], [0.0, 0.0, -5.345], [-1.538, 2.665, -5.345], [0.001, 1.777, -4.717], [-1.538, 4.441, -4.717], [-3.076, 1.777, -4.717], [0.0, 1.776, -2.831], [-1.538, 4.441, -2.831], [-3.077, 1.776, -2.831], [-1.538, 0.888, -2.204], [-3.077, -1.776, -2.204], [0.0, 3.553, -2.204], [-1.538, 0.888, -0.317], [-3.077, -1.776, -0.317], [0.0, 3.553, -0.317], [-3.077, 0.0, 0.314], [0.0, 0.0, 0.314], [-1.538, 2.664, 0.314], [-3.077, 0.0, 2.206], [0.0, 0.0, 2.206], [-1.538, 2.664, 2.206], [-1.538, 0.888, 2.831], [-3.077, -1.776, 2.831], [0.0, 3.553, 2.831], [-1.538, 0.89, 4.713], [-3.077, -1.775, 4.713], [0.0, 3.554, 4.713], [-0.0, 1.778, 5.345], [-1.538, 4.442, 5.344], [-3.077, 1.778, 5.345], [-4.615, -0.887, 7.228], [-1.538, 4.442, 7.227], [-3.076, 1.777, 7.228], [-4.615, 2.665, 7.862], [-3.077, 0.001, 7.862], [-1.538, 2.666, 7.862], [0.0, 5.329, 9.744], [-1.538, 2.664, 9.744], [-3.076, -0.0, 9.744], [-3.077, 1.776, 10.394], [-1.538, 4.441, 10.394], [0.0, 1.776, 10.394], [-4.616, 2.664, 12.444], [-1.539, 2.664, 12.444], [-3.077, -0.0, 12.444], [-1.538, 0.887, 13.568], [-4.614, 0.887, 13.568], [-3.076, 3.552, 13.568], [-4.615, -0.889, 14.821], [-3.076, 1.776, 14.821], [-1.538, 4.44, 14.821], [-1.539, 2.664, 16.122], [-3.077, -0.001, 16.122], [-4.615, 2.664, 16.122], [-4.616, 0.888, 17.21], [-1.54, 0.888, 17.21], [-3.078, 3.552, 17.21], [-1.54, 4.44, 19.244], [-3.078, 1.776, 19.244], [-4.616, -0.889, 19.244], [-4.616, 0.887, 21.26], [-1.539, 0.887, 21.26], [-3.078, 3.551, 21.26], [-1.539, 2.663, 22.365], [-3.077, -0.002, 22.365], [-4.615, 2.663, 22.365], [-1.538, 4.439, 23.647], [-3.077, 1.774, 23.647], [-4.615, -0.89, 23.647], [-4.615, 0.886, 24.924], [-1.538, 0.886, 24.924], [-3.076, 3.55, 24.924], [-1.537, 2.662, 26.034], [-3.076, -0.003, 26.034], [-4.614, 2.662, 26.034], [-1.539, 4.439, 28.049], [-3.077, 1.774, 28.049], [-4.616, -0.89, 28.049], [-1.54, 2.663, 30.09], [-3.079, -0.002, 30.09], [-4.617, 2.663, 30.09], [-4.618, 0.887, 31.176], [-1.541, 0.887, 31.176], [-3.08, 3.552, 31.176]]}}], "notes_on_the_results": {"notes": ["the search could add or remove atoms at the chemical potentials given, as if from a reservoir, and the interface energy includes what that gained; had the two crystals been their only source, with pure elements left over, the same cells would give 0.93 J/m², or less if those elements reacted in turn"]}, "run_times": ["structure search with the learned potential PET-MAD, 2 runs (105 to 210 atoms): 795 to 1,627 s each on 16 vCPUs (AMD EPYC).", "r²SCAN relaxation in our DFT code (105 atoms): 228 s on 16 vCPUs (AMD EPYC).", "r²SCAN single point in our DFT code (105 atoms): 283 s on 16 vCPUs (AMD EPYC)."]}